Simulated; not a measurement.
{"formula": "Cr2Mn3C2", "space_group": "C2/c", "property": "relaxed structure and formation energy", "method": {"name": "r²SCAN", "program": "dft", "known_error": "On magnetic metals in our tests, it missed measured formation enthalpies by 0.08 eV per atom and volumes by 2% on average. Its competing phases and elements may have used any of our builds. Put on one zero, their energies agreed within 0.13 meV per atom in nine of ten, but about one magnetic run in fifty ended in another state."}, "notes": ["A learned potential took the relaxation's first steps, and DFT finished it. No distortion of lower symmetry was looked for, except any that an order of spins or orbitals brings, so the crystal may be unstable against one.", "The hull is built from a list of measured and predicted phases of these elements, in the same method. Most of those were relaxed by a learned potential and then loosely by DFT, which in a few left the potential's cell as it was.", "In our tests the cohesive energies of 22 transition metals missed by 0.4 eV per atom on average, and a compound carries its elements' errors in proportion.", "The states at the Fermi level are averaged over about 0.1 eV.", "A label such as Mn1 counts that element's sites, in the structure's order.", "Our list of phases has no other structure of this formula, so none was compared.", "r²SCAN puts the magnetic metals Cr, Fe and Co too low in energy beside many of their compounds, so one that has been made can seem unstable, most of all where that element is among its competing phases. In our tests, the formation energies of CoSb, Co₂P, Zr₂Co, HfCo₂, FeGe, FeSi and Cr₃Si lay about 0.1 to 0.2 eV per atom above measured ones, but those of Pt's alloys with Cr or Fe (CrPt₃, FePt, FePt₃ and Fe₃Pt) lay about as far below.", "r²SCAN can give a metal moments that are too large, or that the real one lacks, and can choose the wrong order."], "values": {"formation_energy_eV_per_atom": 0.047, "energy_above_hull_meV_per_atom": 98, "cohesive_energy_eV_per_atom": 4.51, "band_gap_eV": 0.0, "states_at_fermi_level_per_eV_per_atom": 0.33, "unenhanced_sommerfeld_coefficient_mJ_per_K2_per_mol_of_atoms": 0.77, "density_g_per_cm3": 6.8, "volume_Å3_per_atom": 10.22, "magnetic_order": "ferrimagnetic", "kind_of_order_is_decided_in_this_method": true, "net_moment_μB_per_formula_unit": 3.04, "dimensions_of_bonding": 3, "is_polar": false, "nearest_neighbours_Å": {"Cr–C": 2.02, "Mn–C": 2.05}, "neighbours": {"Cr": "3 C (1 at 2.02, 1 at 2.05 and 1 at 2.64 Å, the nearest two 145° apart), 8 Mn at 2.60 to 2.82 Å and 4 Cr (3 at 2.72 and 1 at 2.78 Å) [1 more C at 3.01 Å]", "Mn1": "4 C (2 at 2.08 and 2 at 2.09 Å), 4 Mn (2 at 2.45 and 2 at 2.72 Å) and 6 Cr (2 at 2.67, 2 at 2.74 and 2 at 2.76 Å)", "Mn2": "3 C (1 at 2.05, 1 at 2.08 and 1 at 2.37 Å, the nearest two 101° apart), 6 Mn at 2.45 to 2.72 Å and 5 Cr at 2.60 to 2.82 Å", "C": "3 Cr (1 at 2.02, 1 at 2.05 and 1 at 2.64 Å) and 5 Mn (4 at 2.05 to 2.09 and 1 at 2.37 Å)"}, "lowest_mixture_of_other_formulas": [{"formula": "Mn2C", "space_group": "Pnnm", "share_of_atoms": 0.643, "formation_energy_eV_per_atom": -0.077, "structure_is_by_analogy": true}, {"formula": "Cr3C2", "space_group": "Pnma", "share_of_atoms": 0.179, "formation_energy_eV_per_atom": -0.004, "structure_is_from": "the Materials Project"}, {"formula": "Cr", "share_of_atoms": 0.179}], "energy_above_that_mixture_meV_per_atom": 98}, "structure": {"cell": {"a": 11.743, "b": 4.753, "c": 5.171, "beta": 97.48}, "sites": [["Cr", "8f", 0.1007, 0.0875, 0.4239], ["Mn", "4e", 0, 0.5899, 0.25], ["Mn", "8f", 0.2104, 0.4099, 0.8072], ["C", "8f", 0.1069, 0.3052, 0.0897]], "relaxed_in": "r²SCAN", "before_relaxation": {"source": "a calculated one, made by putting other elements into a structure from the Materials Project or the Crystallography Open Database and relaxing it with the learned potential PET-OMat", "space_group": "C2/c", "cell": {"a": 11.615, "b": 4.468, "c": 4.989, "beta": 97.45}, "sites": [["Cr", "8f", 0.0998, 0.0916, 0.423], ["Mn", "4e", 0, 0.5848, 0.25], ["Mn", "8f", 0.2174, 0.4079, 0.8052], ["C", "8f", 0.1122, 0.3203, 0.0805]]}}, "notes_on_the_results": {"notes": ["Through its 3 C, Cr shares edges with 2 Cr and 1 Mn, and corners with 2 Cr (Cr–C–Cr 84°) and 13 Mn. Through its 4 C, Mn1 shares edges with 2 Cr and 4 Mn, and corners with 8 Cr and 8 Mn (Mn–C–Mn 124 to 140°). Through its 3 C, Mn2 shares edges with 2 Mn, and corners with 9 Cr and 8 Mn (Mn–C–Mn 73 to 140°).", "The formation energy is relative to antiferromagnetic bcc Cr, antiferromagnetic δ-Mn (lower in r²SCAN than its usual form) and graphite."]}, "run_times": {"relaxation_and_ground_state": ["The learned potential PET-OMat, first guess at the structure, which DFT may not use (14 atoms): 11 s on 4 vCPUs (AMD EPYC).", "r²SCAN single point, 2 runs (14 atoms, spin-polarised): 2.1 min (72 k-points) and 19 min (360 k-points, light settings) on 4 vCPUs.", "r²SCAN single point, 3 runs (14 atoms, 360 k-points, spin-polarised, light settings): 2.3 to 3.6 min each on 16 vCPUs (AMD EPYC), summing to 8.6 min.", "r²SCAN single point, 7 runs (14 atoms, 360 k-points, spin-polarised, light settings): 2.0 to 6.5 min each on 32 vCPUs, summing to 31 min.", "r²SCAN single point, 11 runs (14 atoms, 360 k-points, spin-polarised, light settings): 2.5 to 7.7 min each on one H100 GPU, summing to 44 min.", "r²SCAN relaxation, 5 runs (14 atoms, spin-polarised): from 18 s (288 k-points, 2 steps) to 93 s (288 k-points, 10 steps) on 16 vCPUs (AMD EPYC), summing to 4.2 min.", "r²SCAN relaxation, 5 runs (14 atoms): from 25 s (320 k-points, 2 steps) to 4.5 min (240 k-points, spin-polarised, 13 steps) on 4 vCPUs, summing to 13 min.", "r²SCAN relaxation (28 atoms, 144 k-points, spin-polarised, 9 steps): 7 s on one H100 GPU.", "r²SCAN single point, 42 runs (light settings): from 24 s to 5.8 min (both of those: 14 atoms, 360 k-points, spin-polarised) on 4 vCPUs, summing to 69 min.", "r²SCAN single point, 25 runs (spin-polarised): from 8 s to 56 s (both of those: 14 atoms, 360 k-points, light settings) on 16 vCPUs, summing to 11 min.", "r²SCAN single point (14 atoms, 720 k-points, spin-polarised): 4 s on one H100 GPU.", "r²SCAN single point, with its SCF unconverged, 15 runs (14 atoms, 360 k-points, spin-polarised, light settings): 7.8 to 38 min each on 4 vCPUs, summing to 5.6 h.", "r²SCAN single point, with its SCF unconverged, 4 runs (14 atoms, 360 k-points, spin-polarised, light settings): 4.5 to 6.1 min each on 16 vCPUs (AMD EPYC), summing to 21 min.", "r²SCAN relaxation, with its SCF unconverged (14 atoms, 288 k-points, spin-polarised, 1 step): 4.2 min on 16 vCPUs (AMD EPYC).", "r²SCAN relaxation (14 atoms, 288 k-points, spin-polarised, 12 steps): 17 min on 16 vCPUs (AMD EPYC).", "r²SCAN single point with band energies (14 atoms, 720 k-points, bands at 418 k-points, spin-polarised): 4 s on one H100 GPU.", "Together these used 63 vCPU-hours and 44 min of an H100."]}}